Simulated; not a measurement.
{"formula": "CrSn(BO3)2", "space_group": "P-1", "property": "band gap", "method": {"name": "HSE06, without phonons or spin–orbit coupling, but for the values that name the coupling", "program": "dft", "known_error": "In our tests on 44 magnetic insulators of 3d metals, HSE06 missed the measured gap, mostly an edge of absorption, by 0.7 eV on average, and was usually too wide."}, "notes": ["Whether the gap is direct is judged in the zone of the magnetic cell, which is twice as large as the crystal's primitive cell and folds its bands.", "Excitations within a partly filled d shell can absorb light far below this gap.", "That is with the moments along c, and is only an estimate, since a magnet's band edges may be other states in the two methods.", "The remaining notes are on the crystal's structure and ground state.", "r²SCAN+U can choose the wrong magnetic order, or give one to a crystal that really has none."], "values": {"band_gap_eV": 2.83, "gap_type": "indirect", "least_direct_gap_eV": 2.88, "band_gap_with_spin_orbit_eV": 2.83, "sizes_of_the_largest_moments_within_atomic_spheres_μB": {"Cr": 3.22}}, "structure": {"cell": {"a": 4.73, "b": 4.745, "c": 5.622, "alpha": 88.69, "beta": 67.62, "gamma": 61.85}, "sites": [["Cr", "1a", 0, 0, 0], ["Sn", "1g", 0, 0.5, 0.5], ["B", "2i", 0.4721, 0.7772, 0.2637], ["O", "2i", 0.1997, 0.0649, 0.2536], ["O", "2i", 0.2283, 0.2331, 0.742], ["O", "2i", 0.45, 0.5008, 0.2734]], "relaxed_in": "r²SCAN+U (U = 1 eV on Cr)", "starting_structure": "a calculated one from the Alexandria database"}, "ground_state": {"method": "r²SCAN+U", "program": "dft", "energy_above_hull_meV_per_atom": 82, "band_gap_eV": 1.57, "band_gap_with_spin_orbit_eV": 1.58, "magnetic_order": "antiferromagnetic"}, "notes_on_the_results": {"notes": ["Spin–orbit coupling doesn't change the gap in r²SCAN+U on this structure, and so is taken not to change HSE06's."]}, "run_times": {"this_property": ["HSE06 single point with band energies (20 atoms, 48 k-points, bands at 6 k-points, spin-polarised): 43 s on 16 vCPUs (AMD EPYC)."]}}